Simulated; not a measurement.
{"formula": "BaSr2Ga2", "space_group": "P4/mbm", "property": "Bader charges", "method": {"name": "r²SCAN, with Bader's analysis of the density", "program": "our DFT code", "known_error": "In our tests on over 100 crystals, our DFT code's and VASP's mean charges of an element differed by 0.01 e in the median, and by about 0.3 e at most, in perchlorates, where our DFT code's match a calculation with all the electrons."}, "notes": ["A Bader charge is not an oxidation state: in a salt it's usually smaller, and in an alloy it also counts how the atoms share the space.", "Our own script averages the atoms' charges, and gives any maximum of the density on a bond between two like atoms of a non-metal or metalloid to those atoms.", "Electrons between the atoms, as in an electride, count as an atom's unless the density has a maximum there."], "structure": {"cell": {"a": 8.463, "c": 5.027}, "sites": [["Ba", "2a", 0, 0, 0], ["Sr", "4h", 0.1679, 0.6679, 0.5], ["Ga", "4g", 0.3966, 0.8966, 0]], "relaxed_in": "r²SCAN", "starting_structure": "a calculated one from the Alexandria database"}, "values": {"mean_charges_e": {"Ba": 0.52, "Sr": 1.26, "Ga": -1.52}, "mean_basin_volumes_Å3": {"Ba": 43.0, "Sr": 24.8, "Ga": 43.7}}, "ground_state": {"method": "r²SCAN", "program": "our DFT code", "energy_above_hull_meV_per_atom": 62, "magnetic_order": "none"}, "run_times": {"this_property": ["Our DFT code, r²SCAN single point with Bader charges (10 atoms, 250 k-points): 37 s on 4 vCPUs (Intel Xeon)."]}}